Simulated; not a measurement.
{"formula": "BaP4Te2", "space_group": "Pnma", "property": "point defect", "of": {"defect": "N on P's site", "site": ["P", "8d", 0.0651, 0.0063, 0.4619]}, "method": {"name": "HSE06 supercell at one k-point, with the atoms held where r²SCAN+rVV10 left them after a search in PBEsol, and corrected for its size", "program": "VASP 6.6.1, with our DFT code for the band gap and the permittivities, and pydefect 0.10.1 for the correction"}, "notes": ["Charges from +2 to −2 were calculated, in a supercell of 56 atoms whose images lie 9.6 Å apart. There, at one mean-value k-point, away from Γ, VASP relaxed 20 defect structures with PBEsol, and then, with r²SCAN+rVV10, the best at each charge that the defect held. A relaxation stops, often at its first step in the second functional, once it is predicted to gain under 4 meV more in the first or 8 meV in the second, and that gain is counted. One that runs out of steps may have up to 50 meV left. The size correction (after Kumagai and Oba) uses a static permittivity of 12.2 to 19.5 by axis. Of three sites it is on the one that is lowest at a charge of 0, by 0.08 and 0.32 eV in PBEsol. Its other charges were started only there, and on another site its levels may differ.", "An electron that might trap itself beside it wasn't sought. Only the nearest neighbours are listed, so longer bonds may be left out.", "The remaining notes are on the crystal's structure and ground state.", "The gap in r²SCAN+rVV10 is typically 20 to 30% too narrow, by our tests."], "caution": "Some of these results are doubtful; see the notes after them.", "structure": {"cell": {"a": 16.564, "b": 6.498, "c": 7.095}, "sites": [["Ba", "4c", 0.1621, 0.25, 0.1003], ["P", "4c", 0.0967, 0.25, 0.6659], ["P", "4c", 0.3785, 0.25, 0.1206], ["P", "8d", 0.0651, 0.0063, 0.4619], ["Te", "4c", 0.2473, 0.25, 0.5952], ["Te", "4c", 0.4373, 0.25, 0.4404]], "relaxed_in": "r²SCAN+rVV10", "starting_structure": "a measured one from the Crystallography Open Database"}, "values": {"host_band_gap_eV": 1.7, "stable_charges": [0, -2], "further_charges_may_be_stable": true, "transition_levels": [{"charges": "0/-2", "above_valence_band_eV": 1.51, "below_conduction_band_eV": 0.2}]}, "ground_state": {"method": "r²SCAN+rVV10", "program": "our DFT code", "energy_above_hull_meV_per_atom": 0, "magnetic_order": "none"}, "notes_on_the_results": {"notes": ["VASP then ran HSE06 on four of the defect's structures and on the perfect cell, with the atoms held. Those are the states that were stable in r²SCAN or might become so, and the hybrid hasn't tested any other charge. The valence-band top is the perfect cell's highest level, moved by r²SCAN's step from its k-point to the true top, and the gap of 1.7 eV is HSE06's by our DFT code. These values leave out spin–orbit coupling, which narrows the ground state's gap by 0.04 eV.", "As the Fermi level rises through the gap, the defect's charge goes from 0 to −2. (0/−2) lies 1.51 eV above the valence-band top and 0.20 eV below the conduction-band bottom. It takes more than one electron at once, but there the charge −1 lies 0.09 eV higher, so near that a negative U isn't shown. No positive state was found to be stable in the gap (though the crossing (+1/0) lies only 0.06 eV inside the valence band).", "Counting from the valence-band top, the study from r²SCAN+rVV10's energies, in the same gap, has (+1/0) at 0.02 eV; (0/−2) at 1.41 eV.", "At a charge of 0, it has 3 P at 1.77 to 1.80 Å, where P had 3 P at 2.22 Å, and lies 0.5 Å off the site. At a charge of −2, it has 2 P at 1.66 to 1.70 Å, where P had 3 P at 2.22 Å (of which 1 P is now 2.91 Å away), and lies 0.6 Å off the site.", "That near the conduction-band bottom, and at so high a charge, (0/−2) may not lie in the gap at all, given the error of the correction for the cell's size."], "on_the_method": {"known_error": "This sort of defect wasn't checked systematically, but donors' levels deeper than 0.1 eV were 0.3 eV from measured ones on average, and anion vacancies' 0.5 eV."}}, "run_times": {"this_property": ["Our DFT code, r²SCAN single point (28 atoms, 18 k-points): 19 s on 4 vCPUs (AMD EPYC).", "Our DFT code, r²SCAN single point (28 atoms, 60 k-points): 16 s on 16 vCPUs (AMD EPYC).", "Our DFT code, r²SCAN single point with band energies, 3 runs (28 atoms, 18 k-points): from 12 s (bands at 11 k-points) to 20 s (bands at 37 k-points) on 16 vCPUs, summing to 47 s.", "Our DFT code, HSE06 single point with band energies (28 atoms, 18 k-points, bands at 3 k-points): 4.2 min on 32 vCPUs (Intel Xeon).", "Our DFT code, r²SCAN single point with band energies (28 atoms, 24 k-points, bands at 4 k-points): 15 s on 16 vCPUs (Intel Xeon).", "Our DFT code, r²SCAN DFPT Γ-point phonons, permittivity and Born charges with their ground state (28 atoms, 32 k-points, further k-points of its own for the field's response): 5.5 min on 16 vCPUs (Intel Xeon).", "pydefect, finite-size charge corrections, 21 runs: 2 to 4 s each on 4 vCPUs (AMD EPYC), summing to 57 s.", "Its runs, timed or not, include those on the perfect crystal, and the semilocal search for the defect's structures."]}}